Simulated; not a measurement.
{"formula": "GaS", "space_group": "P6_3/mmc", "property": "phonon-limited carrier mobility", "of": {"carriers": "electrons"}, "method": {"name": "Iterated Boltzmann equation with all phonons and electron–phonon matrix elements in PBEsol at the structure given, dipoles and quadrupoles included, on bands that our own script fitted to HSE06's, without spin–orbit coupling", "program": "ABINIT 10.8.3, and our DFT code for HSE06's bands", "known_error": "It leaves out defects, dopants and two-phonon scattering, and in our tests on ten mobilities it gave 0.7 to 3.2 times the measured value, and typically 1.7 times. None of those ten was across layers, where GaSe's electrons got 5 to 6.5 times their measured mobility."}, "notes": ["The conductivity mass is the harmonic mean over three axes.", "Values without an axis are means over directions.", "The phonon that bends the layers is hard to interpolate, and our own script may have corrected it, which moved that phonon by 15 to 27% in two tests.", "The remaining notes are on the crystal's structure and ground state.", "The gap in r²SCAN+rVV10 is typically 20 to 30% too narrow, by our tests."], "caution": "Some of these results are doubtful; see the notes after them.", "structure": {"cell": {"a": 3.579, "c": 15.565}, "sites": [["Ga", "4f", "1/3", "2/3", 0.1717], ["S", "4f", "1/3", "2/3", 0.6029]], "relaxed_in": "r²SCAN+rVV10", "starting_structure": "a measured one from the Crystallography Open Database"}, "values": {"drift_mobility_300K_cm2_per_V_s": 98, "drift_mobility_by_axis_300K_cm2_per_V_s": {"a": 100, "c": 89}, "weighted_mobility_300K_cm2_per_V_s": 190, "diffusion_coefficient_300K_cm2_per_s": 2.5, "momentum_relaxation_time_300K_fs": 29, "acoustic_branches_share_of_resistance_to_nearest_5_percent": null, "conductivity_mass_300K_in_electron_masses": 0.52, "conductivity_mass_by_axis_300K_in_electron_masses": {"a": 0.48, "c": 0.65}, "density_of_states_mass_of_all_valleys_300K_in_electron_masses": 1.5, "effective_density_of_states_300K_1e19_per_cm3": 4.8, "modelled_seebeck_coefficient_at_1e18_per_cm3_300K_microvolt_per_K": -490, "modelled_highest_power_factor_300K_microwatt_per_cm_K2": 18, "electronic_permittivity": 5.9, "static_permittivity": 8.1, "highest_phonon_energy_meV": 45}, "measured": ["The measured static permittivity is 8.63, a mean over directions (quoted by Petousis et al., Scientific Data, 2017).", "The measured static permittivity is 10.6, in the basal plane, at 295 K, from a fit to far-infrared transmission, on a single crystal (Kuroda and Nishina, Physical Review B, 1979).", "The measured electronic permittivity is 7.2, in the basal plane, at 295 K, by far-infrared transmission, on a single crystal (Kuroda and Nishina, Physical Review B, 1979).", "A static permittivity can change greatly with temperature where a phonon is soft."], "ground_state": {"method": "r²SCAN+rVV10", "program": "our DFT code", "energy_above_hull_meV_per_atom": 0, "magnetic_order": "none"}, "notes_on_the_results": {"notes": ["Along at least one direction, the mobility isn't converged.", "The power factor isn't converged with the carriers' mesh of wavevectors.", "The electrons lie in three valleys at M. The band's next minimum is 0.18 eV further from the gap, in two valleys at K.", "The acoustic phonons (the three lowest branches) cause about 10% of the resistance, as found by a run with them alone.", "The permittivities are PBEsol's, with its gap widened by 0.81 eV, as much as HSE06 widens it between PBEsol's edges. 1/ε∞ − 1/ε₀, together with the polar phonons' energy, sets how strongly those of long wavelength scatter. At shorter wavelengths the scattering keeps more of PBEsol's own screening.", "The Seebeck coefficient and the power factor are from a model with these carriers alone, in which the conductivity is a power of the energy, fitted to the Boltzmann equation's solution. The power factor is the highest within the doping that the model covers, at about 4 × 10¹⁹ per cm³. The model leaves out scattering by dopants, screening by their carriers, and phonon drag. In our tests on 19 samples of seven crystals, within the doping that it covers, it gave 0.3 to 1.4 times the measured Seebeck coefficients, and typically 0.8 times. It gave 1.2 to 6 times four measured power factors. With a third as many wavevectors the power factor is 26% higher, so it isn't converged. On that mesh the mobility changes the other way, so the difference comes from the model's fitted exponent or the density-of-states mass.", "With PBEsol's own bands (conductivity mass 0.53 mₑ) and electronic permittivity (6.5), the mobility would be about 0.86 times as high. With a third as many wavevectors for the carriers, the mobility is 12% lower, so a finer mesh would probably raise it further. That is for the mean. The coarser mesh gives 76 in the basal plane and 110 along c, so the mobility isn't converged in the basal plane. That coarser mesh, or one like it, gave the acoustic phonons' share and the values on PBEsol's own bands, which may be far off, so the share isn't among the values."]}, "run_times": {"this_property": ["ABINIT, PBEsol search for band valleys with its ground state (8 atoms): 5.6 min on 32 vCPUs (Intel Xeon).", "ABINIT, PBEsol DFPT electron–phonon coupling with its ground state and iterative Boltzmann mobilities (8 atoms, 50-point q-mesh, k-meshes up to 46×46×8 near the band edge): 64 min on 60 vCPUs (Intel Xeon)."]}}